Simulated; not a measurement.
{"formula": "Cd2P2Se6", "space_group": "R-3", "property": "refractive index and optical absorption", "method": {"name": "r²SCAN+rVV10 by independent particles, moved to HSE06's gap, without excitons, local fields, phonons or spin–orbit coupling", "program": "dft", "known_error": "In our tests on 54 crystals with direct gaps over 1.2 eV, it missed the refractive index measured below the gap by 3% on average, while Abbe numbers were about a quarter too high, and absorption near the edge was often only half the measured."}, "notes": ["Local fields would lower the index and the absorption most for light polarised perpendicular to its layers. In our tests on four layered semiconductors, that index less the one within the layers was 0.2 to 0.6 too high, so a large birefringence may be half the real one, and a small one many times too small or of the wrong sign.", "The onsets share the error of HSE06's gap. In our tests on 150 semiconductors to which it gave 1 to 4 eV, HSE06 missed the measured gap by 0.3 eV on average, and was up to about 1 eV too narrow in ionic ones.", "The remaining notes are on the crystal's structure and ground state.", "The gap in r²SCAN+rVV10 is typically 20 to 30% too narrow, by our tests."], "values": {"refractive_index_at_long_wavelengths": 2.7, "electronic_permittivity": 7.31, "refractive_index_at_589_nm": 2.94, "refractive_index_at_589_nm_by_polarisation": {"across c": 3.08, "along c": 2.66}, "birefringence_at_long_wavelengths": 0.319, "birefringence_at_589_nm": 0.414, "abbe_number": null, "onset_of_direct_absorption_at_1_per_μm_eV": 2.76, "onset_above_band_gap_eV": 0.62, "onset_of_direct_absorption_at_10_per_μm_eV": 3.18, "direct_absorption_at_589_nm_per_μm": 0, "efficiency_of_an_ideal_solar_cell_0.5_μm_thick_by_direct_absorption_percent": 7.0}, "structure": {"cell": {"a": 6.519, "c": 20.222}, "sites": [["Cd", "6c", 0, 0, 0.1721], ["P", "6c", 0, 0, 0.4441], ["Se", "18f", 0.013, 0.3281, 0.5875]], "relaxed_in": "r²SCAN+rVV10", "starting_structure": "a calculated one from the Materials Project"}, "ground_state": {"method": "r²SCAN+rVV10", "program": "dft", "energy_above_hull_meV_per_atom": 0, "magnetic_order": "none"}, "notes_on_the_results": {"notes": ["Every transition is moved up by 0.49 eV, which makes the least direct gap 2.43 eV, as in HSE06. The band gap in HSE06 is 2.14 eV, and without phonons nothing is absorbed between the two.", "The transition across r²SCAN+rVV10's least direct gap, at Γ, is forbidden or nearly so: its Kane energy 2|p|²/m is under 0.01 eV. The first transition at that point whose mean Kane energy is 1 eV or more lies 0.47 eV higher.", "Direct absorption that is under 1 per μm, but can still matter in a thick piece, begins at the least direct gap of 2.43 eV.", "Some polarisation reaches 1 per μm at 2.73 eV, and at 3.10 eV all of them do, a spread of 0.37 eV. By axis, it is first reached at 2.73 eV across c and 3.10 eV along c.", "Up to 9 eV, the mean ε₂, smoothed, has peaks of 14 at 4.3 eV, 11 at 5.1 eV and 10 at 7.4 eV.", "The mean index rises by 0.2433 from 656 to 486 nm, for an Abbe number of 8.0, which doesn't count, since the crystal absorbs at or near those wavelengths.", "Sunlight (AM1.5G) offers 11.8 mA/cm² above the band gap of 2.14 eV, of which a film 500 nm thick on a mirror, with no reflection at its front, absorbs 4.2 by direct transitions. With only the radiative loss of a perfect absorber with that gap, a film's efficiency would be 7.0%."]}, "run_times": {"this_property": ["HSE06 single point with band energies (10 atoms, 50 k-points, bands at 5 k-points): 28 s on 16 vCPUs (AMD EPYC).", "r²SCAN+rVV10 single point with independent-particle optics, 2 runs (10 atoms, 81 k-points): 15 s (1 k-point for the optics, 18 empty bands) and 5.8 min (46 empty bands) on 4 vCPUs (AMD EPYC).", "Together these used 32 vCPU-minutes."]}}